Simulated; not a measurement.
{"formula": "Ni2PtF8", "space_group": "C2/m", "property": "refractive index and optical absorption", "method": {"name": "r²SCAN+U by independent particles, moved to HSE06's gap, without excitons, local fields, phonons or spin–orbit coupling", "program": "dft", "known_error": "We have no test on magnets, and in our tests on 54 other crystals with direct gaps over 1.2 eV, it missed the refractive index measured below the gap by 3% on average."}, "notes": ["In a magnet one shift for all transitions is crude, and those within an ion's own shell, which colour many such crystals, are missing. If p, d or f levels of Pt form a band edge, spin–orbit coupling mixes them, which can brighten a weak or forbidden transition, though not one that parity forbids.", "Spin–orbit coupling, which is left out, narrows the band gap by an estimated 0.13 eV, and may move the onsets by as much.", "The onsets share the error of HSE06's gap. In our tests on 44 magnetic insulators of 3d metals, HSE06 missed the measured gap, mostly an edge of absorption, by 0.7 eV on average, and was usually too wide.", "The remaining notes are on the crystal's structure and ground state.", "In our tests on five chlorides and bromides, the gap in r²SCAN with a U was up to 1.5 eV too narrow. We have tested no fluoride, whose gap may be several eV too narrow.", "With spin–orbit coupling a gap in r²SCAN+U is usually too narrow, so it needn't be nearer the real one than the gap without.", "r²SCAN+U can choose the wrong magnetic order, or give one to a crystal that really has none."], "values": {"refractive_index_at_long_wavelengths": 1.71, "electronic_permittivity": 2.94, "refractive_index_at_589_nm": 1.75, "refractive_index_at_589_nm_by_polarisation": {"along c": 1.68, "along b": 1.76, "perpendicular to the bc plane": 1.79}, "birefringence_at_long_wavelengths": 0.097, "birefringence_at_589_nm": 0.109, "abbe_number": 31, "onset_of_direct_absorption_at_1_per_μm_eV": 4.32, "onset_above_band_gap_eV": 0.14, "onset_of_direct_absorption_at_10_per_μm_eV": 5.15, "direct_absorption_at_589_nm_per_μm": 0, "efficiency_of_an_ideal_solar_cell_0.5_μm_thick_by_direct_absorption_percent": 0.0}, "structure": {"cell": {"a": 9.28, "b": 6.744, "c": 4.144, "beta": 92.19}, "sites": [["Ni", "4i", 0.3834, 0, 0.2309], ["Pt", "2a", 0, 0, 0], ["F", "4i", 0.1735, 0, 0.2765], ["F", "4i", 0.4031, 0, 0.7374], ["F", "8j", 0.1046, 0.2033, 0.7696]], "relaxed_in": "r²SCAN+U (U = 2.4 eV on Ni)", "starting_structure": "a calculated one from the Alexandria database"}, "ground_state": {"method": "r²SCAN+U", "program": "dft", "energy_above_hull_meV_per_atom": 67, "magnetic_order": "antiferromagnetic"}, "notes_on_the_results": {"notes": ["Every transition is moved up by 1.46 eV, which makes the least direct gap 4.18 eV, as in HSE06. That is also its band gap.", "The transition across r²SCAN+U's least direct gap is forbidden or nearly so: its Kane energy 2|p|²/m is under 0.01 eV. No transition at that point up to 3.0 eV higher has a mean Kane energy of 1 eV.", "The polarisations' onsets lie close together: their spread, from where one reaches 1 per μm to where all do, is 0.06 eV.", "Up to 11 eV, the mean ε₂, smoothed by 0.1 eV, has peaks of 0.64 at 4.7 eV, 1.9 at 5.4 eV, 2.5 at 7.5 eV and 4.4 at 9.0 eV."]}, "run_times": {"this_property": ["HSE06 single point with band energies (22 atoms, 36 k-points, bands at 8 k-points, spin-polarised): 96 s on 16 vCPUs (AMD EPYC).", "r²SCAN+U single point with independent-particle optics (22 atoms, 168 k-points, 84-point k-mesh for the optics, 200 bands, k·p interpolation between the k-points, spin-polarised): 93 s on 16 vCPUs (AMD EPYC).", "r²SCAN+U single point with independent-particle optics (22 atoms, 168 k-points, 1 k-point for the optics, 63 empty bands, spin-polarised): 2.4 min on 16 vCPUs (AMD EPYC).", "Together these used 88 vCPU-minutes."]}}